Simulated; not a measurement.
{"property": "cleavage", "host": "Al", "host_structure": "fcc", "plane": "(3 1 1)", "series": ["The cleavage of fcc Al", "The cleavage of fcc crystals on (3 1 1)"], "definition": "The work of separation is the energy to part the crystal at a cut, per unit area, and so is the sum of the two new faces' energies. The rigid one moves the two sides apart with no atom relaxed, and the traction is its slope with the opening. The cut is the one with the lowest relaxed work that was found in the plane's own cell, and the lowest work also counts any wider cell that was searched. Griffith's toughness is the stress intensity at which a sharp mode-I crack on this plane releases the lowest work, by anisotropic elasticity in plane strain. It is given as a range over the directions of the crack's front. It leaves out lattice trapping and plastic flow, so a ductile metal's real toughness is far higher. The z axis is the plane's normal, so a slab's upper face is (3 1 1).", "method": "r²SCAN in VASP 6.6.1 (a patched build), on 13 atoms that are 15.6 Å thick, in a cell of 2.82 × 4.88 Å at 73°, with about 12.5 Å of vacuum once they're apart. The learned potential PET-MAD ranked 1 cut of the plane's own cell, and searched the lowest for other forms, in 32 relaxations from shakes and bursts of heat. It searched 2 doubled cells and the 2×2 one likewise, for reconstructions and stepped cuts, in 271 more. r²SCAN then relaxed the starts that are listed, and every value and structure here is DFT's. No atom was added or removed, and a reconstruction of a longer period would be missed. Proposed forms in which a layer peels off, or a whole dense plane of a clean face slides onto other sites, were left out, since in a metastable crystal they begin another phase. The slab's middle, with 3 of its atoms, was held as in the crystal. The rest was relaxed on 147 k-points, and the energy is on 392 k-points, with Methfessel–Paxton smearing of 0.4 eV and, where its faces differ, a dipole correction. A relaxation had that only if the slab has a gap and its two vacuum levels differ by over 1 eV. The closed cell has the same points in the plane, and its cut was opened by lengthening its third vector, with fewer points along that as it opens, which can move the curve's tail by up to 3% of the work. All values are from plane waves to 600 eV and the PAW dataset Al. Stresses were corrected for the basis's Pulay stress. The clean cells were run without spin. PBEsol, RPBE and r²SCAN+rVV10 repeated the key energies, and the traction at r²SCAN's peak, as single points on its structures, strained to their own lattices, but for r²SCAN+rVV10, which is on r²SCAN's. The other functionals had the starting moments of r²SCAN's magnetic states, and tried no others. Bader's charges are from critic2. Neighbours are listed out to 3.44 Å, or to 1.22 times the nearest one's distance if that is more, and gaps are those on the k-mesh. There is no spin–orbit coupling, zero-point motion or temperature.", "known_errors": "The main method missed its check against published measurements, most of them taken from abstracts or at second hand: Griffith's toughness was off by 64% (1.3 MPa√m) at the median of 12 measured planes of metallic crystals, and too low in 9, as plastic flow adds to the real one, and the order was right in 60% of the pairs whose measurements differ by over 30%. The plane of lowest toughness was one that is seen to cleave most readily in 36 of 47 crystals. In a sample of planes, a finer k-mesh or a thicker slab moved the work by under 1%, but by 3% where a face reconstructs deeply. Single points in a second code, our DFT code, on the same structures gave most works within 2%, and all within about 4%. With dispersion a slab still attracts its images: twice the vacuum raised such functionals' works by up to 0.013 J/m², which is 3% of a layered crystal's. A harder search of the wider cells was then added wherever a wider form competes, except in metallic elements, but such a plane may have a still lower one. The traction is that of the cut of the lowest rigid work, and on the learned potential another cut's peak is over 10% lower in 4% of planes.", "rigid_work_of_separation_J_per_m2": {"r2SCAN": 2.3, "PBEsol": 2.34, "RPBE": 1.842, "r2SCAN+rVV10": 2.62}, "relaxed_work_of_separation_J_per_m2": {"r2SCAN": 2.26, "PBEsol": 2.29, "RPBE": 1.797, "r2SCAN+rVV10": 2.58}, "agreement_on_the_lowest_work": "The methods span 0.783 J/m², or 35% of their mean size.", "peak_traction_GPa": {"r2SCAN": 14.8, "PBEsol": 13.0, "RPBE": 11.5, "r2SCAN+rVV10": 15.2}, "agreement_on_the_traction": "The methods span 3.7 GPa, or 27% of their mean size.", "opening_at_the_peak_r2SCAN_ang": 0.6, "Griffith_toughness_r2SCAN_MPa_sqrt_m": [0.53, 0.53], "stiffness_along_the_normal_r2SCAN_GPa": 150, "cut": {"bonds_broken_in_the_cell": "7 Al–Al of 2.82 Å", "outermost_atoms": "1 Al on both faces", "gap_between_its_atomic_planes_ang": 1.2, "bonds_broken_per_nm2": 53.1, "rigid_work_per_broken_bond_r2SCAN_eV": 0.27}, "perfect_crystal_r2SCAN": {"space_group": "Fm-3m (225)", "conventional_cell_to_which_the_indices_refer": {"a_ang": 3.988}, "atoms": [{"element": "Al", "neighbours_ang": "12 Al at 2.820", "bader_charge_e": 0.0}]}, "rigid_opening_r2SCAN": {"columns": ["opening_ang", "energy_J_per_m2", "traction_GPa"], "rows": ["0 | 0.0 | -0.03", "0.15 | 0.061 | 7.62", "0.3 | 0.212 | 12.1", "0.45 | 0.412 | 14.3", "0.6 | 0.634 | 14.8", "0.8 | 0.924 | 13.7", "1.05 | 1.237 | 11.0", "1.4 | 1.562 | 7.77", "1.9 | 1.87 | 4.72", "2.6 | 2.104 | 2.31", "3.6 | 2.246 | 0.77", "apart | 2.303 | –"]}, "starts_on_the_coarser_mesh_r2SCAN": [{"start": "the rigid cut", "work_J_per_m2": 2.26, "ended": "as the one given"}, {"start": "a shake of the best", "work_J_per_m2": 2.26}], "relaxed_slab_r2SCAN": {"work_function_eV": 4.25, "outermost_atoms_of_either_face": [{"element": "Al", "depth_ang": 0.0, "moved_outwards_ang": -0.09, "moved_sideways_ang": 0.03, "neighbours_ang": "1 Al at 2.751, 2 Al at 2.771, 2 Al at 2.794, 2 Al at 2.820", "bader_charge_e": -0.03}, {"element": "Al", "depth_ang": 1.06, "moved_outwards_ang": 0.05, "moved_sideways_ang": 0.02, "neighbours_ang": "1 Al at 2.751, 2 Al at 2.771, 2 Al at 2.820, 3 Al at 2.862, 2 Al at 2.877", "bader_charge_e": 0.09}, {"element": "Al", "depth_ang": 2.38, "moved_outwards_ang": -0.06, "moved_sideways_ang": 0.01, "neighbours_ang": "3 Al at 2.780, 2 Al at 2.794, 2 Al at 2.809, 2 Al at 2.820, 1 Al at 2.866, 2 Al at 2.877", "bader_charge_e": -0.05}], "structure": {"cell_ang": [[2.82, 0.0, 0.0], [1.41, 4.677, 0.0], [0.0, 0.0, 26.9]], "atoms_ang": ["Al 1.410 -2.099 6.340", "Al 2.820 -4.236 7.398", "Al 4.230 -6.368 8.717", "Al 5.640 -8.515 9.855", "Al 7.050 -10.633 11.082", "Al 8.460 -12.754 12.262", "Al 9.870 -14.880 13.465", "Al 11.280 -17.005 14.667", "Al 12.690 -19.127 15.848", "Al 14.100 -21.245 17.074", "Al 15.510 -23.391 18.212", "Al 16.920 -25.524 19.532", "Al 18.330 -27.661 20.590"]}}, "run_times": ["r²SCAN relaxation of the crystal, in VASP (1 atoms): 97 s on 16 vCPUs (AMD EPYC).", "a search of cuts and their faces on the learned potential PET-MAD (13 atoms): 76 s on 16 vCPUs (Intel Xeon).", "r²SCAN relaxation of a slab, in VASP (13 atoms): 248 s on 16 vCPUs (Intel Xeon).", "r²SCAN relaxation of a slab, from a shake, in VASP (13 atoms): 415 s on 16 vCPUs (AMD EPYC).", "r²SCAN single point of the closed cell, in VASP (13 atoms): 867 s on 16 vCPUs (AMD EPYC).", "r²SCAN single point of a slab, in VASP, 2 runs (13 atoms): 442 to 617 s each on 16 vCPUs (AMD EPYC).", "r²SCAN single point of a partly opened cut, in VASP, 10 runs (13 atoms): 342 to 1,092 s each on 16 vCPUs (AMD EPYC, Intel Xeon).", "PBEsol relaxation of the crystal, in VASP (1 atoms): 20 s on 16 vCPUs (AMD EPYC).", "PBEsol single point of the closed cell, in VASP (13 atoms): 224 s on 16 vCPUs (AMD EPYC).", "PBEsol single point of a slab, in VASP, 2 runs (13 atoms): 108 to 109 s each on 16 vCPUs (AMD EPYC).", "PBEsol single point of a partly opened cut, in VASP (13 atoms): 295 s on 16 vCPUs (AMD EPYC).", "RPBE relaxation of the crystal, in VASP (1 atoms): 23 s on 16 vCPUs (AMD EPYC).", "RPBE single point of the closed cell, in VASP (13 atoms): 158 s on 16 vCPUs (AMD EPYC).", "RPBE single point of a slab, in VASP, 2 runs (13 atoms): 138 s each on 16 vCPUs (AMD EPYC, Intel Xeon).", "RPBE single point of a partly opened cut, in VASP (13 atoms): 421 s on 16 vCPUs (AMD EPYC).", "r²SCAN+rVV10 single point of the closed cell, in VASP (13 atoms): 533 s on 16 vCPUs (Intel Xeon).", "r²SCAN+rVV10 single point of a slab, in VASP, 2 runs (13 atoms): 275 to 415 s each on 16 vCPUs (AMD EPYC).", "r²SCAN+rVV10 single point of a partly opened cut, in VASP (13 atoms): 588 s on 16 vCPUs (Intel Xeon).", "a search of faces in a wider cell on the learned potential PET-MAD, 3 runs (26 to 52 atoms): 193 to 708 s each on 16 vCPUs (AMD EPYC).", "r²SCAN phonons and stiffness of the unstrained crystal, in VASP (32 atoms): 5,259 s on 32 vCPUs (AMD EPYC)."]}